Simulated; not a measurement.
{"formula": "HgZnS2", "space_group": "Pmn2_1", "property": "dielectric response", "method": {"name": "r²SCAN perturbation theory, at 0 K", "program": "dft", "known_error": "In our tests against measurements, in r²SCAN, electronic permittivities of main-group and closed-shell compounds were typically 4% too high (65 crystals), and static ones under 20 were 4% off (85, mostly measured at room temperature)."}, "notes": ["In our tests on crystals that have gaps under 1.5 eV and no Pb or Bi, the electronic permittivity was up to 40% off.", "The indices and the reflectance, at normal incidence, hold well below the gap and above the vibrations, and the polarisability is by Clausius and Mossotti's relation. A single permittivity is a mean over directions, and the single index and the reflectance follow from the mean electronic permittivity. The principal indices are listed lowest first, and the birefringence is their spread.", "Tensors have x along a and y in the plane of a and b, and a Born tensor is that of the atom at its site's listed position, with a row for each direction of the field. An element's sites are numbered in the structure's order.", "The listed frequencies are harmonic, at Γ and transverse, with each degenerate set given once. Stability away from Γ wasn't calculated.", "The static permittivity is for a cell that keeps its shape, so it leaves out any part from a piezoelectric strain.", "The values leave out spin–orbit coupling."], "caution": "Some of these results are doubtful; see the notes after them.", "values": {"static_permittivity": 13.6, "electronic_permittivity": 6.89, "ionic_permittivity": 6.66, "refractive_index": 2.62, "principal_refractive_indices": [2.586, 2.623, 2.665], "birefringence": 0.079, "reflectance_below_the_gap": 0.201, "electronic_polarisability_Å3_per_formula_unit": 14.3, "static_permittivity_tensor": [[14.9, 0, 0], [0, 12.1, 0], [0, 0, 13.7]], "electronic_permittivity_tensor": [[6.88, 0, 0], [0, 7.1, 0], [0, 0, 6.69]], "born_charges_e": [{"site": "Hg", "mean": 2.57, "tensor": [[2.55, 0, 0], [0, 2.53, 0.15], [0, -0.23, 2.61]]}, {"site": "Zn", "mean": 2.08, "tensor": [[2.0, 0, 0], [0, 2.15, 0.13], [0, -0.28, 2.1]]}, {"site": "S1", "mean": -2.41, "tensor": [[-2.4, 0, 0], [0, -2.45, 0.05], [0, -0.09, -2.38]]}, {"site": "S2", "mean": -2.24, "tensor": [[-2.15, 0, 0], [0, -2.23, -0.03], [0, -0.04, -2.33]]}], "infrared_active_frequencies_cm-1": [36, 37, 53, 61, 126, 143, 172, 200, 208, 236, 244, 256, 272, 277, 312, 315, 319], "permittivity_that_each_adds": [1.0, 0.1, 0.13, 0.52, 0.15, 0.01, 0.01, 1.38, 1.48, 1.31, 0.04, 0.3, 0.16, 0.0, 0.0, 0.01, 0.05], "other_optical_frequencies_cm-1": [20, 75, 224, 272], "highest_polar_longitudinal_frequency_cm-1": 327}, "structure": {"cell": {"a": 3.957, "b": 7.012, "c": 6.495}, "sites": [["Hg", "2a", 0, 0.1002, 0], ["Zn", "2a", 0, 0.4212, 0.4962], ["S", "2a", 0, 0.1066, 0.6062], ["S", "2a", 0, 0.4409, 0.1331]], "relaxed_in": "r²SCAN", "starting_structure": "a calculated one from the Alexandria database"}, "ground_state": {"method": "r²SCAN", "program": "dft", "energy_above_hull_meV_per_atom": 39, "magnetic_order": "none"}, "notes_on_the_results": {"notes": ["The k-mesh may be coarse for the vibrations. It wasn't refined further, since a small error in their forces would change the static permittivity by under 4%.", "The least direct gap is only 0.89 eV in r²SCAN, whose gaps are usually too narrow, so the electronic permittivity and the figures that grow with it may be too large. In our tests r²SCAN's ε∞ was 7% above measurement in GaAs, but 29% in Cu₂O, whose band edge has d states.", "Of the 6.66 that the ions add to the mean permittivity, 1.48 comes from the vibration at 208 cm⁻¹ (kinetic energy 81% S and 13% Zn), 1.38 from that at 200 cm⁻¹ (86% S) and 1.31 from that at 236 cm⁻¹ (71% S and 26% Zn). The lowest vibration that adds 0.1 or more is at 36 cm⁻¹ (48% Zn, 31% Hg and 21% S), and adds 1.00. The polar vibrations' mean frequency, weighted by what each adds and taken over inverse squares, is 76 cm⁻¹.", "The lowest optical vibration's kinetic energy is 94% Hg, and the highest one's 94% S.", "The remaining notes are on the crystal's structure and ground state.", "Another structure of this formula, one built by analogy in space group P-4m2, lies 5 meV per atom below the crystal.", "Without spin–orbit coupling, a narrow gap in r²SCAN of a compound of Sb, Te, Hg or Tl can be too wide as well as too narrow."]}, "run_times": {"this_property": ["r²SCAN DFPT Γ-point phonons, permittivity and Born charges with their ground state (8 atoms, 128 k-points, further k-points of its own for the field's response): 47 s on 16 vCPUs (Intel Xeon)."]}}